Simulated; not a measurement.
{"series": "On the (100) face of a rock-salt oxide, a metal atom takes 2 acac", "what_changes": "the compound", "about": "These values are gathered from the members' own records, and the series may have further members that aren't given here. A pair of members is compared in the methods that have both. The methods disagree on it if two put it in opposite orders, each by more than any stated margin, and it's otherwise too close to tell if one is within that margin. Signs are counted likewise. A percentage is null where the mean size is within the margin. Agreement between methods doesn't show that they're right.", "quantities": [{"quantity": "the energy to take up the last ligand from its acid, in eV", "methods_and_checks": ["A model of a step in thermal atomic layer etching. Materials and reagents are varied systematically, so this pair needn't be a known or workable etch. Each value is the energy of its equation's right side less the left, so a large positive one is a very unfavourable step. What isn't in square brackets is a gas. Each gas is the one written molecule, though some would condense or form dimers, as those of Al and Ga do strongly. Plane-wave PAW DFT, with no zero-point terms. Learned potentials proposed the structures, r²SCAN+rVV10 converged them, and any other method is a single point on those. RPBE has no dispersion term, so can put a state that dispersion binds, as it does a large adsorbed molecule, far too high. This sort missed our check against whether acetylacetone etches oxide powders continuously, a little or not at all, which tests only an order. Over 9 cases, the energy of an atom's whole removal from one flat face in r²SCAN+rVV10 put 7 of 20 like pairs (35%) in the measured order, where the mark was 75% and chance gives 50%. So these energies alone don't tell which oxides an acid etches. No other acid was tested. Split afterwards, 4 of 6 pairs of one valence were right, but only 3 of the other 14. The likely reason is that these energies lack the entropy of the gas that is used up, and so favour a metal that takes more ligands. With two or more ligands on the atom, one search alone can miss a far lower form. "], "members": [{"member": "CaO", "note": "[Ca with 1 acac, 1 H] + Hacac → [Ca with 2 acac, 2 H]. acac is acetylacetonate.", "r²SCAN+rVV10": -2.17, "HSE06-D3(BJ)": -2.21, "rev-vdW-DF2": -1.88, "RPBE": -0.96, "ωB97M-V": -2.23}, {"member": "CoO", "note": "[Co with 1 acac, 1 H] + Hacac → [Co with 2 acac, 2 H]. With 2 acac, a form with a ligand on a neighbouring atom may lie lower. acac is acetylacetonate. HSE06-D3(BJ) and rev-vdW-DF2 are less sure here. Its own record lists a doubt.", "r²SCAN+rVV10": -1.65, "HSE06-D3(BJ)": -1.35, "rev-vdW-DF2": -1.45}, {"member": "MgO", "note": "[Mg with 1 acac, 1 H] + Hacac → [Mg with 2 acac, 2 H]. With 2 acac, the Mg atom has moved 2.9 Å from its site, and is already partly removed. acac is acetylacetonate. By a learned potential, the surface with 2 acac on its Mg atom and 2 H on its O atoms is metastable by about 0.2 eV.", "r²SCAN+rVV10": -1.39, "HSE06-D3(BJ)": -1.41, "rev-vdW-DF2": -1.11, "RPBE": 0.02, "ωB97M-V": -1.43}, {"member": "MnO", "note": "[Mn with 1 acac, 1 H] + Hacac → [Mn with 2 acac, 2 H]. With 2 acac, the Mn atom has moved 3.0 Å from its site, and is already partly removed. acac is acetylacetonate. HSE06-D3(BJ) is less sure here. Its own record lists a doubt.", "r²SCAN+rVV10": -1.57, "HSE06-D3(BJ)": -1.65, "rev-vdW-DF2": -1.38, "RPBE": -0.09}, {"member": "NiO", "note": "[Ni with 1 acac, 1 H] + Hacac → [Ni with 2 acac, 2 H]. With 2 acac, the Ni atom has moved 2.9 Å from its site, and is already partly removed. acac is acetylacetonate. HSE06-D3(BJ) is less sure here.", "r²SCAN+rVV10": -1.59, "HSE06-D3(BJ)": -1.42, "rev-vdW-DF2": -1.39, "ωB97M-V": -1.42}]}, {"quantity": "the energy for the atom to leave with its ligands, in eV", "methods_and_checks": ["A model of a step in thermal atomic layer etching. Materials and reagents are varied systematically, so this pair needn't be a known or workable etch. Each value is the energy of its equation's right side less the left, so a large positive one is a very unfavourable step. What isn't in square brackets is a gas. Each gas is the one written molecule, though some would condense or form dimers, as those of Al and Ga do strongly. Plane-wave PAW DFT, with no zero-point terms. Learned potentials proposed the structures, r²SCAN+rVV10 converged them, and any other method is a single point on those. RPBE has no dispersion term, so can put a state that dispersion binds, as it does a large adsorbed molecule, far too high. This sort missed our check against whether acetylacetone etches oxide powders continuously, a little or not at all, which tests only an order. Over 9 cases, the energy of an atom's whole removal from one flat face in r²SCAN+rVV10 put 7 of 20 like pairs (35%) in the measured order, where the mark was 75% and chance gives 50%. So these energies alone don't tell which oxides an acid etches. No other acid was tested. Split afterwards, 4 of 6 pairs of one valence were right, but only 3 of the other 14. The likely reason is that these energies lack the entropy of the gas that is used up, and so favour a metal that takes more ligands. With two or more ligands on the atom, one search alone can miss a far lower form. "], "members": [{"member": "CaO", "note": "[Ca with 2 acac, 2 H] → [vacancy, 2 H] + Ca(acac)₂.", "r²SCAN+rVV10": 3.87, "HSE06-D3(BJ)": 4.29, "rev-vdW-DF2": 3.35, "RPBE": 1.14, "ωB97M-V": 3.97}, {"member": "CoO", "note": "[Co with 2 acac, 2 H] → [vacancy, 2 H] + Co(acac)₂. With 2 acac, a form with a ligand on a neighbouring atom may lie lower. In r²SCAN+rVV10 another spin of Co(acac)₂ lies within 0.3 eV, which the other methods didn't calculate and may prefer. HSE06-D3(BJ) and rev-vdW-DF2 are less sure here. Its own record lists a doubt.", "r²SCAN+rVV10": 2.69, "HSE06-D3(BJ)": 2.57, "rev-vdW-DF2": 1.85, "RPBE": -0.99}, {"member": "MgO", "note": "[Mg with 2 acac, 2 H] → [vacancy, 2 H] + Mg(acac)₂. With 2 acac, the Mg atom has moved 2.9 Å from its site, and is already partly removed. By a learned potential, the surface with 2 acac on its Mg atom and 2 H on its O atoms is metastable by about 0.2 eV.", "r²SCAN+rVV10": 2.73, "HSE06-D3(BJ)": 3.17, "rev-vdW-DF2": 2.23, "RPBE": 0.2, "ωB97M-V": 2.77}, {"member": "MnO", "note": "[Mn with 2 acac, 2 H] → [vacancy, 2 H] + Mn(acac)₂. With 2 acac, the Mn atom has moved 3.0 Å from its site, and is already partly removed. HSE06-D3(BJ) is less sure here. Its own record lists a doubt.", "r²SCAN+rVV10": 2.85, "HSE06-D3(BJ)": 3.2, "rev-vdW-DF2": 2.21}, {"member": "NiO", "note": "[Ni with 2 acac, 2 H] → [vacancy, 2 H] + Ni(acac)₂. With 2 acac, the Ni atom has moved 2.9 Å from its site, and is already partly removed. In r²SCAN+rVV10 another spin of Ni(acac)₂ lies within 0.3 eV, which the other methods didn't calculate and may prefer. The Ni ion's spin changes, on which methods differ much. HSE06-D3(BJ) is less sure here.", "r²SCAN+rVV10": 2.97, "HSE06-D3(BJ)": 3.07, "rev-vdW-DF2": 1.64, "RPBE": -0.83, "ωB97M-V": 3.15}]}, {"quantity": "the energy of the whole removal from this site, in eV", "methods_and_checks": ["A model of a step in thermal atomic layer etching. Materials and reagents are varied systematically, so this pair needn't be a known or workable etch. Each value is the energy of its equation's right side less the left, so a large positive one is a very unfavourable step. What isn't in square brackets is a gas. Each gas is the one written molecule, though some would condense or form dimers, as those of Al and Ga do strongly. Plane-wave PAW DFT, with no zero-point terms. Learned potentials proposed the structures, r²SCAN+rVV10 converged them, and any other method is a single point on those. RPBE has no dispersion term, so can put a state that dispersion binds, as it does a large adsorbed molecule, far too high. This sort missed our check against whether acetylacetone etches oxide powders continuously, a little or not at all, which tests only an order. Over 9 cases, the energy of an atom's whole removal from one flat face in r²SCAN+rVV10 put 7 of 20 like pairs (35%) in the measured order, where the mark was 75% and chance gives 50%. So these energies alone don't tell which oxides an acid etches. No other acid was tested. Split afterwards, 4 of 6 pairs of one valence were right, but only 3 of the other 14. The likely reason is that these energies lack the entropy of the gas that is used up, and so favour a metal that takes more ligands. With two or more ligands on the atom, one search alone can miss a far lower form. "], "members": [{"member": "CaO", "note": "[surface] + 2 Hacac → [vacancy, 2 H] + Ca(acac)₂.", "r²SCAN+rVV10": -0.53, "HSE06-D3(BJ)": -0.32, "rev-vdW-DF2": -0.45, "RPBE": -0.82, "ωB97M-V": -0.56}, {"member": "CoO", "note": "[surface] + 2 Hacac → [vacancy, 2 H] + Co(acac)₂. In r²SCAN+rVV10 another spin of Co(acac)₂ lies within 0.3 eV, which the other methods didn't calculate and may prefer. HSE06-D3(BJ) and rev-vdW-DF2 are less sure here. Its own record lists a doubt.", "r²SCAN+rVV10": -0.48, "HSE06-D3(BJ)": -0.17, "rev-vdW-DF2": -0.89, "RPBE": -0.74}, {"member": "MgO", "note": "[surface] + 2 Hacac → [vacancy, 2 H] + Mg(acac)₂.", "r²SCAN+rVV10": -0.11, "HSE06-D3(BJ)": 0.18, "rev-vdW-DF2": -0.03, "RPBE": -0.06, "ωB97M-V": -0.14}, {"member": "MnO", "note": "[surface] + 2 Hacac → [vacancy, 2 H] + Mn(acac)₂. HSE06-D3(BJ) is less sure here. Its own record lists a doubt.", "r²SCAN+rVV10": -0.25, "HSE06-D3(BJ)": 0.07, "rev-vdW-DF2": -0.42, "RPBE": -0.44, "ωB97M-V": 0.11}, {"member": "NiO", "note": "[surface] + 2 Hacac → [vacancy, 2 H] + Ni(acac)₂. In r²SCAN+rVV10 another spin of Ni(acac)₂ lies within 0.3 eV, which the other methods didn't calculate and may prefer. The Ni ion's spin changes, on which methods differ much. HSE06-D3(BJ) is less sure here.", "r²SCAN+rVV10": -0.03, "HSE06-D3(BJ)": 0.43, "rev-vdW-DF2": -0.7, "RPBE": -0.39, "ωB97M-V": 0.33}], "agreement": {"margin": 0.03, "all methods but RPBE": {"on_each_member's_sign": {"agree": 2, "disagree": 3}, "on_each_pair's_order": {"agree": 4, "disagree": 5, "too_close_to_tell": 1}}, "all methods": {"on_each_member's_sign": {"agree": 2, "disagree": 3}, "on_each_pair's_order": {"agree": 4, "disagree": 5, "too_close_to_tell": 1}}, "HSE06-D3(BJ) against r²SCAN+rVV10": {"on_each_member's_sign": {"agree": 2, "disagree": 2, "too_close_to_tell": 1}, "on_each_pair's_order": {"agree": 10, "disagree": 0}, "mean_difference": 0.318, "mean_absolute_difference_as_percent_of_the_mean_size": 113.6, "mean_absolute_difference_in_changes_between_members_as_percent_of_their_mean_size": 38.7}, "rev-vdW-DF2 against r²SCAN+rVV10": {"on_each_member's_sign": {"agree": 3, "disagree": 0, "too_close_to_tell": 2}, "on_each_pair's_order": {"agree": 5, "disagree": 4, "too_close_to_tell": 1}, "mean_difference": -0.218, "mean_absolute_difference_as_percent_of_the_mean_size": 100.7, "mean_absolute_difference_in_changes_between_members_as_percent_of_their_mean_size": 145.3}, "ωB97M-V against r²SCAN+rVV10": {"on_each_member's_sign": {"agree": 2, "disagree": 1, "too_close_to_tell": 1}, "on_each_pair's_order": {"agree": 5, "disagree": 1}, "mean_difference": 0.165, "mean_absolute_difference_as_percent_of_the_mean_size": 84.8, "mean_absolute_difference_in_changes_between_members_as_percent_of_their_mean_size": 95.1}, "RPBE against r²SCAN+rVV10": {"on_each_member's_sign": {"agree": 4, "disagree": 0, "too_close_to_tell": 1}, "on_each_pair's_order": {"agree": 9, "disagree": 1}, "mean_difference": -0.21, "mean_absolute_difference_as_percent_of_the_mean_size": 82.1, "mean_absolute_difference_in_changes_between_members_as_percent_of_their_mean_size": 67.2}}}, {"quantity": "the energy of the whole removal from the bulk crystal, in eV", "methods_and_checks": ["A model of a step in thermal atomic layer etching. Materials and reagents are varied systematically, so this pair needn't be a known or workable etch. Each value is the energy of its equation's right side less the left, so a large positive one is a very unfavourable step. What isn't in square brackets is a gas. Each gas is the one written molecule, though some would condense or form dimers, as those of Al and Ga do strongly. Plane-wave PAW DFT, with no zero-point terms. Learned potentials proposed the structures, r²SCAN+rVV10 converged them, and any other method is a single point on those. RPBE has no dispersion term, so can put a state that dispersion binds, as it does a large adsorbed molecule, far too high. This sort missed our check against whether acetylacetone etches oxide powders continuously, a little or not at all, which tests only an order. Over 9 cases, the energy of an atom's whole removal from one flat face in r²SCAN+rVV10 put 7 of 20 like pairs (35%) in the measured order, where the mark was 75% and chance gives 50%. So these energies alone don't tell which oxides an acid etches. No other acid was tested. Split afterwards, 4 of 6 pairs of one valence were right, but only 3 of the other 14. The likely reason is that these energies lack the entropy of the gas that is used up, and so favour a metal that takes more ligands. With two or more ligands on the atom, one search alone can miss a far lower form. "], "members": [{"member": "CaO", "note": "[Ca's share of the crystal] + 2 Hacac → Ca(acac)₂ + H₂O.", "r²SCAN+rVV10": 0.27, "HSE06-D3(BJ)": 0.4, "rev-vdW-DF2": 0.23, "RPBE": -0.44, "ωB97M-V": 0.16}, {"member": "CoO", "note": "[Co's share of the crystal] + 2 Hacac → Co(acac)₂ + H₂O. In r²SCAN+rVV10 another spin of Co(acac)₂ lies within 0.3 eV, which the other methods didn't calculate and may prefer. Its own record lists a doubt.", "r²SCAN+rVV10": 0.18, "HSE06-D3(BJ)": 0.12, "rev-vdW-DF2": 0.1, "RPBE": -0.55}, {"member": "MgO", "note": "[Mg's share of the crystal] + 2 Hacac → Mg(acac)₂ + H₂O.", "r²SCAN+rVV10": 0.34, "HSE06-D3(BJ)": 0.54, "rev-vdW-DF2": 0.23, "RPBE": -0.28, "ωB97M-V": 0.25}, {"member": "MnO", "note": "[Mn's share of the crystal] + 2 Hacac → Mn(acac)₂ + H₂O. Its own record lists a doubt.", "r²SCAN+rVV10": 0.42, "HSE06-D3(BJ)": 0.21, "rev-vdW-DF2": 0.29, "RPBE": -0.3, "ωB97M-V": 0.37}, {"member": "NiO", "note": "[Ni's share of the crystal] + 2 Hacac → Ni(acac)₂ + H₂O. In r²SCAN+rVV10 another spin of Ni(acac)₂ lies within 0.3 eV, which the other methods didn't calculate and may prefer. The Ni ion's spin changes, on which methods differ much.", "r²SCAN+rVV10": 0.39, "HSE06-D3(BJ)": 0.63, "rev-vdW-DF2": -0.37, "RPBE": -0.69, "ωB97M-V": 0.58}], "agreement": {"margin": 0.03, "all methods but RPBE": {"on_each_member's_sign": {"agree": 4, "disagree": 1}, "on_each_pair's_order": {"agree": 3, "disagree": 6, "too_close_to_tell": 1}}, "all methods": {"on_each_member's_sign": {"agree": 0, "disagree": 5}, "on_each_pair's_order": {"agree": 3, "disagree": 6, "too_close_to_tell": 1}}, "HSE06-D3(BJ) against r²SCAN+rVV10": {"on_each_member's_sign": {"agree": 5, "disagree": 0}, "on_each_pair's_order": {"agree": 7, "disagree": 2, "too_close_to_tell": 1}, "mean_difference": 0.06, "mean_absolute_difference_as_percent_of_the_mean_size": 52.5, "mean_absolute_difference_in_changes_between_members_as_percent_of_their_mean_size": 193.3}, "rev-vdW-DF2 against r²SCAN+rVV10": {"on_each_member's_sign": {"agree": 4, "disagree": 1}, "on_each_pair's_order": {"agree": 5, "disagree": 3, "too_close_to_tell": 2}, "mean_difference": -0.224, "mean_absolute_difference_as_percent_of_the_mean_size": 70.0, "mean_absolute_difference_in_changes_between_members_as_percent_of_their_mean_size": 248.3}, "ωB97M-V against r²SCAN+rVV10": {"on_each_member's_sign": {"agree": 4, "disagree": 0}, "on_each_pair's_order": {"agree": 5, "disagree": 0, "too_close_to_tell": 1}, "mean_difference": -0.015, "mean_absolute_difference_as_percent_of_the_mean_size": 31.0, "mean_absolute_difference_in_changes_between_members_as_percent_of_their_mean_size": 188.0}, "RPBE against r²SCAN+rVV10": {"on_each_member's_sign": {"agree": 0, "disagree": 5}, "on_each_pair's_order": {"agree": 5, "disagree": 3, "too_close_to_tell": 2}, "mean_difference": -0.772, "mean_absolute_difference_as_percent_of_the_mean_size": 241.2, "mean_absolute_difference_in_changes_between_members_as_percent_of_their_mean_size": 156.7}}}]}